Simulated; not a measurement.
{"formula": "Cs3MgF5", "space_group": "I4/mcm", "property": "band gap", "method": {"name": "HSE06, without phonons or spin–orbit coupling, but for the values that name the coupling", "program": "dft"}, "values": {"band_gap_eV": 7.06, "gap_type": "direct", "valence_top_at": "Γ", "conduction_bottom_at": "Γ", "least_direct_gap_eV": 7.06, "band_gap_with_spin_orbit_eV": 7.05}, "structure": {"cell": {"a": 7.968, "c": 12.624}, "sites": [["Cs", "4a", 0, 0, 0.25], ["Cs", "8h", 0.1789, 0.6789, 0], ["Mg", "4b", 0, 0.5, 0.25], ["F", "4c", 0, 0, 0], ["F", "16l", 0.1318, 0.6318, 0.3385]], "relaxed_in": "r²SCAN", "starting_structure": "a calculated one from the Alexandria database"}, "ground_state": {"method": "r²SCAN", "program": "dft", "energy_above_hull_meV_per_atom": 48, "band_gap_eV": 5.9, "magnetic_order": "none"}, "notes_on_the_results": {"notes": ["The gap with spin–orbit coupling is HSE06's, less the 0.01 eV that the coupling takes from the gap in r²SCAN on this structure."], "on_the_method": {"known_error": "In our tests on 19 halides to which it gave over 6 eV, HSE06 was 2 eV narrower than the measured gap on average."}}, "run_times": {"this_property": ["HSE06 single point with band energies (18 atoms, 16 k-points, bands at 2 k-points): 10 s on 16 vCPUs (AMD EPYC).", "r²SCAN+SOC single point with band energies (18 atoms, 3×3×3 k-mesh, with a search for the band edges over many further k-points): 14 s on 16 vCPUs (Intel Xeon).", "Together these used 6.4 vCPU-minutes.", "Of these, the runs added for a study of the band edges with spin–orbit coupling (methods run: r²SCAN+SOC) used 3.7 vCPU-minutes.", "A calculation may also rest on runs that weren't added for it."]}}